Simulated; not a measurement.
{"formula": "LiBiMo2O8", "space_group": "I-4", "property": "Bader charges", "method": {"name": "r²SCAN, with Bader's analysis of the density", "program": "our DFT code", "known_error": "In our tests on over 100 crystals, our DFT code's and VASP's mean charges of an element differed by 0.01 e in the median, and by about 0.3 e at most, in perchlorates, where our DFT code's match a calculation with all the electrons."}, "notes": ["A Bader charge is not an oxidation state: in a salt it's usually smaller, and in an alloy it also counts how the atoms share the space.", "Our own script averages the atoms' charges, and gives any maximum of the density on a bond between two like atoms of a non-metal or metalloid to those atoms.", "The values leave out spin–orbit coupling.", "The remaining notes are on the crystal's structure and ground state.", "With spin–orbit coupling a gap in r²SCAN is usually too narrow, so it needn't be nearer the real one than the gap without."], "structure": {"cell": {"a": 5.212, "c": 11.271}, "sites": [["Li", "2a", 0, 0, 0], ["Bi", "2c", 0, 0.5, 0.25], ["Mo", "2b", 0, 0, 0.5], ["Mo", "2d", 0, 0.5, 0.75], ["O", "8g", 0.1519, 0.2554, 0.835], ["O", "8g", 0.1543, 0.7603, 0.4134]], "relaxed_in": "r²SCAN", "starting_structure": "a calculated one from the Open Quantum Materials Database"}, "values": {"mean_charges_e": {"Li": 0.94, "Bi": 2.16, "Mo": 2.75, "O": -1.08}, "mean_basin_volumes_Å3": {"Li": 4.0, "Bi": 16.0, "Mo": 9.7, "O": 14.2}}, "ground_state": {"method": "r²SCAN", "program": "our DFT code", "energy_above_hull_meV_per_atom": 9, "magnetic_order": "none"}, "notes_on_the_results": {"notes": ["The remaining notes are on the crystal's structure and ground state.", "Without spin–orbit coupling, a wide gap in r²SCAN of an oxide of Bi is typically within about 10% of the measured edge of absorption."]}, "run_times": {"this_property": ["Our DFT code, r²SCAN single point with Bader charges (12 atoms, 245 k-points): 25 s on 4 vCPUs (Intel Xeon)."]}}